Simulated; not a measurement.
{"material": "amorphous SiO₂/largely crystalline HfO₂ with an oxide layer of 50% Ra and 50% Th", "family": "dipole layers between amorphous silica and largely crystalline hafnia", "design": {"dopant": "Ra", "codopant": "Th", "share": 50}, "added_cations_1e14_per_cm2": {"Ra": 3.63, "Th": 3.63}, "method": "Learned potentials made this structure. NEP89 quenched the two films, and PET-MAD relaxed them, and then, with every mass set to 25 u, melted the middle of the stack at 5000 K, held it at 3200 K for 4.5 ps, cooled it to 1400 K in 9 ps and then to 100 K, and relaxed it. r²SCAN at 500 eV (PAW, Γ point, dipole correction) then relaxed it for up to 12 steps, towards 0.12 eV/Å. Atoms tagged 0 stayed where the potentials put them, and those tagged 2 moved as one body. The undoped stacks' and crystalline oxides' values were calculated beforehand in the DFT code, with the same PAW files. A threshold shift is the vacuum step of a blank, which is the same stack with a layer of HfO₂, less this stack's.", "check_against_measurements": "This method missed its check: for six elements, differences between mean shifts were 0.32 V off, where 0.25 was allowed and predicting no change gives 0.44. That supports a large change's direction, and not its size. The other quantities are unchecked. No measured shift was compared for Ra. No measured shift was compared for Th.", "limits": "There is no silicon channel, gate metal or fixed charge, and the layer was put at the interface by hand. The potentials have no explicit long-range electrostatics. PET-MAD's energies favour large dipoles more than r²SCAN's do, so it probably exaggerates differences between layers. The slab's free faces can set its gap. The melt's height is fixed by an assumed volume for each oxide, which the added thickness mostly repeats.", "note": "This is one small glass. Its step scatters from glass to glass by 0.6 to 1.2 V, depending on the layer, so only the mean of many is a prediction. A state's shares are as the DFT code divides it among the atoms, and another division would give other shares.", "zero_of_the_shifts": "The blank only adds HfO₂ to HfO₂, which should shift nothing, yet its vacuum step lies 0.26 ± 0.05 V from that of the stack with no layer, for an unknown cause. So the zero of these shifts is unsure by about that much, and those from the blank were mostly more negative than the measured ones.", "threshold_shift_of_all_cells_V": {"mean": -0.759, "standard_error": 0.076, "cells": 128, "mean_from_the_stack_with_no_layer": -0.494}, "r2SCAN": {"vacuum_step_hafnia_less_silica_eV": -0.053, "slab_gap_eV": 3.963, "highest_filled_state_shares": {"Si": 0.01, "O": 0.95, "Hf": 0.04, "Ra": 0.01, "Th": 0.0}, "lowest_empty_state_shares": {"Si": 0.09, "O": 0.57, "Hf": 0.05, "Ra": 0.16, "Th": 0.12}, "threshold_shift_V": -2.089, "largest_force_left_eV_per_angstrom": 0.482, "dopants": {"Ra": {"effective_coordination_number": 6.13, "oxygen_bond_angstrom": 2.839, "share_of_its_oxygens_on_Si": 0.18, "share_of_its_oxygens_on_Hf": 0.82}, "Th": {"effective_coordination_number": 5.1, "oxygen_bond_angstrom": 2.323, "share_of_its_oxygens_on_Si": 0.52, "share_of_its_oxygens_on_Hf": 0.48}}, "Si_O_Si_bridges": 43, "oxygens_on_one_Si": 10, "O_O_bonds": 0}, "structure_from_the_learned_potentials": {"cell_angstrom": [10.5, 10.5, 30.0], "elements": "Si Si O O O Si O Si Si O O Si O O Si O O O O O O Si O O Si Si Si Si O O O Si O O O O Si O Si O O O O O Si O O O Si O O Si O Si O O Si O O O Si O Si O O O O O Si O Si O Hf O Hf O O O O O O O O O Hf Hf Hf Hf O O O O O O O Hf Hf Hf O O O O O Hf Hf O O O O Hf O Hf O O O Hf O Hf Hf O Hf O O Hf O O O O Hf Hf Hf O Hf O O O O O Hf O Hf O O O Ra Th O O O Ra O Th O O O Th O O O Ra O O Th Ra", "tags": "11010011101110000100101101000010011000100000001101111100010111110011101111111111112121212122211211222122222122221212212212121221212111212111122211111111111111111111", "positions_angstrom": [[1.974, 8.353, 13.394], [5.667, 7.516, 9.537], [6.332, 1.3, 5.265], [8.02, 2.641, 11.937], [5.314, 8.679, 8.472], [4.929, 1.329, 6.118], [5.454, 2.431, 10.997], [8.135, 5.112, 10.232], [0.594, 0.065, 12.09], [9.841, 3.925, 6.992], [8.713, 6.639, 9.964], [8.501, 9.42, 13.0], [3.413, 4.775, 12.549], [1.359, 10.039, 5.511], [8.41, 9.022, 7.459], [3.289, 8.158, 5.692], [5.456, 6.79, 6.488], [2.88, 7.222, 12.598], [3.045, 9.826, 7.704], [9.927, 9.384, 7.03], [4.492, 6.582, 10.104], [8.284, 3.799, 7.454], [2.791, 2.085, 10.668], [5.132, 0.219, 14.817], [10.483, 0.13, 6.157], [5.526, 9.995, 13.421], [7.74, 1.018, 6.039], [6.879, 6.454, 7.183], [4.402, 2.863, 6.199], [0.426, 1.409, 7.027], [0.618, 0.588, 10.533], [3.821, 6.833, 6.471], [3.861, 0.31, 5.428], [9.592, 3.753, 13.761], [3.662, 2.609, 16.028], [8.003, 7.577, 6.854], [0.567, 2.962, 7.418], [3.082, 6.84, 7.949], [1.123, 2.149, 10.377], [7.867, 2.301, 7.026], [8.279, 9.181, 9.051], [9.19, 0.723, 5.286], [6.716, 6.516, 8.802], [3.444, 5.372, 5.844], [4.472, 10.071, 8.478], [1.948, 3.514, 6.844], [8.709, 8.425, 14.218], [4.338, 0.082, 9.976], [2.856, 9.693, 6.074], [1.497, 1.063, 12.959], [6.71, 4.805, 11.065], [3.361, 5.791, 9.181], [9.63, 0.133, 12.867], [9.452, 3.46, 12.195], [8.104, 3.951, 9.045], [0.556, 2.949, 9.036], [3.469, 4.04, 6.794], [0.324, 2.871, 11.582], [7.447, 10.14, 6.821], [7.092, 10.251, 13.003], [6.523, 3.324, 11.885], [4.51, 0.502, 12.404], [2.232, 5.737, 12.024], [1.137, 9.049, 12.177], [3.98, 4.497, 8.299], [5.157, 0.792, 7.652], [2.225, 5.596, 10.328], [8.874, 8.657, 11.61], [4.249, 1.344, 10.973], [7.414, 4.981, 6.758], [8.172, 8.127, 10.298], [6.57, 8.055, 10.754], [7.716, 6.984, 20.434], [0.991, 3.612, 16.774], [6.402, 4.213, 19.302], [5.198, 5.777, 15.2], [1.039, 7.799, 18.949], [9.583, 7.744, 20.884], [6.143, 8.036, 21.15], [2.514, 8.115, 21.127], [4.252, 8.41, 19.113], [7.284, 2.531, 15.635], [2.543, 9.672, 24.727], [5.836, 0.71, 20.05], [2.541, 2.987, 23.201], [2.228, 2.056, 17.41], [6.041, 8.236, 23.207], [7.692, 1.39, 20.472], [4.291, 6.833, 22.721], [5.968, 3.098, 20.986], [9.543, 9.668, 24.731], [7.791, 9.355, 22.914], [2.541, 1.611, 24.674], [10.414, 9.401, 17.023], [8.118, 5.079, 19.778], [4.293, 0.322, 24.298], [9.71, 9.02, 18.869], [1.734, 9.295, 16.125], [2.542, 6.862, 24.676], [0.792, 9.355, 22.911], [0.794, 6.834, 22.72], [2.857, 0.356, 20.52], [0.791, 4.105, 22.908], [6.042, 2.988, 23.201], [7.793, 0.321, 24.3], [2.539, 4.42, 24.728], [7.79, 6.835, 22.72], [5.74, 6.06, 19.598], [4.29, 1.584, 22.717], [7.792, 5.571, 24.3], [0.794, 1.583, 22.715], [9.542, 2.987, 23.201], [9.559, 2.41, 20.986], [6.043, 4.416, 24.73], [7.707, 2.62, 18.833], [4.291, 5.571, 24.302], [7.793, 1.583, 22.716], [2.464, 9.309, 19.328], [0.792, 5.571, 24.299], [9.542, 6.858, 24.674], [0.908, 1.481, 20.646], [4.292, 4.106, 22.913], [2.882, 5.804, 20.083], [9.542, 8.237, 23.205], [2.441, 2.798, 21.132], [4.295, 9.358, 22.91], [9.542, 1.607, 24.67], [8.739, 5.086, 16.185], [2.543, 8.238, 23.204], [4.219, 1.797, 20.565], [0.793, 0.322, 24.297], [0.556, 10.116, 19.968], [4.337, 7.108, 20.605], [0.669, 2.127, 18.762], [6.041, 9.665, 24.735], [6.105, 4.399, 17.344], [9.542, 4.418, 24.728], [1.626, 0.949, 15.714], [6.908, 4.422, 15.447], [0.363, 5.182, 19.393], [1.069, 6.607, 20.566], [6.043, 1.606, 24.668], [7.792, 4.106, 22.911], [6.039, 6.857, 24.676], [5.787, 1.284, 17.229], [9.629, 6.173, 14.221], [2.754, 9.508, 14.24], [3.842, 2.539, 18.707], [5.306, 8.414, 13.415], [5.832, 7.771, 16.901], [7.496, 5.84, 13.877], [9.691, 3.884, 18.264], [0.794, 5.743, 12.707], [2.99, 7.977, 16.752], [2.644, 0.007, 17.715], [3.211, 1.529, 14.219], [5.94, 3.727, 13.332], [9.241, 4.809, 11.354], [1.024, 7.785, 14.608], [2.809, 5.512, 17.317], [8.47, 10.486, 19.403], [8.05, 7.806, 18.657], [5.237, 6.143, 13.064], [9.548, 1.523, 15.183]]}, "structure_after_r2SCAN": {"cell_angstrom": [10.5, 10.5, 30.0], "elements": "Si Si O O O Si O Si Si O O Si O O Si O O O O O O Si O O Si Si Si Si O O O Si O O O O Si O Si O O O O O Si O O O Si O O Si O Si O O Si O O O Si O Si O O O O O Si O Si O Hf O Hf O O O O O O O O O Hf Hf Hf Hf O O O O O O O Hf Hf Hf O O O O O Hf Hf O O O O Hf O Hf O O O Hf O Hf Hf O Hf O O Hf O O O O Hf Hf Hf O Hf O O O O O Hf O Hf O O O Ra Th O O O Ra O Th O O O Th O O O Ra O O Th Ra", "tags": "11010011101110000100101101000010011000100000001101111100010111110011101111111111112121212122211211222122222122221212212212121221212111212111122211111111111111111111", "positions_angstrom": [[2.116, 8.381, 13.369], [5.694, 7.53, 9.544], [6.332, 1.3, 5.265], [8.066, 2.741, 11.902], [5.314, 8.679, 8.472], [4.929, 1.329, 6.118], [5.55, 2.471, 10.774], [8.17, 5.154, 10.204], [0.809, 0.186, 12.172], [9.841, 3.925, 6.992], [8.721, 6.701, 9.952], [8.59, 9.624, 12.998], [3.345, 4.708, 12.727], [1.359, 10.039, 5.511], [8.41, 9.022, 7.459], [3.289, 8.158, 5.692], [5.456, 6.79, 6.488], [3.012, 7.221, 12.544], [3.045, 9.826, 7.704], [9.927, 9.384, 7.03], [4.517, 6.598, 10.09], [8.284, 3.799, 7.454], [2.874, 2.201, 10.597], [5.237, 0.542, 14.743], [10.483, 0.13, 6.157], [5.596, 10.21, 13.41], [7.74, 1.018, 6.039], [6.879, 6.454, 7.183], [4.402, 2.863, 6.199], [0.426, 1.409, 7.027], [0.745, 0.645, 10.579], [3.821, 6.833, 6.471], [3.861, 0.31, 5.428], [9.68, 3.935, 13.716], [4.101, 3.177, 15.84], [8.003, 7.577, 6.854], [0.567, 2.962, 7.418], [3.082, 6.84, 7.949], [1.179, 2.208, 10.395], [7.867, 2.301, 7.026], [8.279, 9.181, 9.051], [9.19, 0.723, 5.286], [6.716, 6.516, 8.802], [3.444, 5.372, 5.844], [4.472, 10.071, 8.478], [1.948, 3.514, 6.844], [8.749, 8.615, 14.226], [4.317, 0.083, 9.965], [2.856, 9.693, 6.074], [1.735, 1.219, 12.965], [6.748, 4.875, 11.037], [3.393, 5.792, 9.184], [9.805, 0.249, 12.9], [9.502, 3.559, 12.18], [8.104, 3.951, 9.045], [0.556, 2.949, 9.036], [3.469, 4.04, 6.794], [0.38, 2.947, 11.582], [7.447, 10.14, 6.821], [7.184, 10.452, 12.965], [6.548, 3.351, 11.776], [4.61, 0.691, 12.342], [2.308, 5.745, 12.048], [1.252, 9.123, 12.192], [3.98, 4.497, 8.299], [5.157, 0.792, 7.652], [2.319, 5.53, 10.359], [8.893, 8.757, 11.633], [4.314, 1.41, 10.877], [7.414, 4.981, 6.758], [8.201, 8.179, 10.338], [6.588, 8.062, 10.77], [8.293, 7.491, 20.302], [1.386, 3.979, 16.583], [6.98, 4.701, 19.228], [5.37, 5.944, 15.127], [1.603, 8.304, 18.844], [10.156, 8.247, 20.773], [6.735, 8.563, 21.044], [3.095, 8.621, 21.015], [4.83, 8.921, 18.99], [7.627, 2.84, 15.623], [3.129, 10.17, 24.611], [6.411, 1.202, 19.971], [3.127, 3.486, 23.086], [2.731, 2.464, 17.215], [6.626, 8.735, 23.092], [8.267, 1.888, 20.352], [4.877, 7.332, 22.606], [6.513, 3.611, 20.884], [10.128, 10.166, 24.616], [8.376, 9.854, 22.799], [3.126, 2.11, 24.558], [10.947, 9.898, 16.899], [8.711, 5.59, 19.62], [4.879, 0.821, 24.183], [10.294, 9.506, 18.756], [2.311, 9.695, 16.015], [3.127, 7.36, 24.561], [1.377, 9.854, 22.796], [1.38, 7.333, 22.605], [3.431, 0.844, 20.427], [1.377, 4.604, 22.793], [6.627, 3.487, 23.086], [8.378, 0.82, 24.184], [3.125, 4.919, 24.612], [8.376, 7.334, 22.605], [6.349, 6.562, 19.545], [4.876, 2.083, 22.602], [8.378, 6.07, 24.185], [1.38, 2.082, 22.6], [10.127, 3.486, 23.086], [10.142, 2.921, 20.861], [6.628, 4.915, 24.615], [8.237, 3.113, 18.718], [4.877, 6.07, 24.187], [8.378, 2.082, 22.601], [3.028, 9.798, 19.232], [1.378, 6.07, 24.184], [10.128, 7.357, 24.559], [1.497, 1.967, 20.54], [4.878, 4.604, 22.798], [3.484, 6.31, 20.01], [10.127, 8.736, 23.09], [3.025, 3.304, 21.018], [4.88, 9.856, 22.794], [10.127, 2.106, 24.554], [9.004, 5.469, 16.105], [3.128, 8.736, 23.089], [4.775, 2.298, 20.435], [1.378, 0.821, 24.182], [1.134, 10.614, 19.861], [4.935, 7.64, 20.487], [1.278, 2.606, 18.664], [6.627, 10.164, 24.62], [6.438, 4.918, 17.343], [10.128, 4.917, 24.613], [2.202, 1.389, 15.534], [7.198, 4.685, 15.498], [0.981, 5.672, 19.226], [1.664, 7.085, 20.43], [6.628, 2.104, 24.553], [8.378, 4.604, 22.796], [6.624, 7.355, 24.561], [6.176, 1.446, 17.173], [9.788, 6.418, 14.125], [2.976, 9.514, 14.101], [4.343, 2.902, 18.552], [5.473, 8.598, 13.409], [6.294, 8.046, 16.822], [7.58, 5.912, 13.752], [10.26, 4.317, 18.188], [0.832, 5.878, 12.585], [3.515, 8.365, 16.651], [3.185, 0.433, 17.564], [3.58, 2.286, 13.976], [5.79, 3.654, 13.161], [9.321, 4.859, 11.26], [1.201, 7.797, 14.591], [3.371, 5.827, 17.258], [9.096, 11.023, 19.292], [8.599, 8.351, 18.552], [5.422, 6.309, 13.07], [10.012, 1.737, 15.22]]}, "run_times": ["melt and quench of 2 cells with the learned potential PET-MAD, 64 runs (164 atoms): 2,146 to 8,077 s each on 4 vCPUs (AMD EPYC, Intel Xeon).", "r²SCAN relaxation, 128 runs (164 atoms): 296 to 2,464 s each on 16 vCPUs (AMD EPYC, Intel Xeon).", "HSE06 single point, 4 runs (164 atoms): 992 to 1,272 s each on 16 vCPUs (Intel Xeon)."]}